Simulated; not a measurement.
{"formula": "Mg6CdIn", "space_group": "P-6m2", "property": "optical response and colour of a metal", "method": {"name": "r²SCAN", "program": "dft", "known_error": "In our tests on 21 metals, its reflectance near 633 nm missed the measured one by 4 percentage points in the median, but by 19 to 28 in copper, TiN and AuAl₂, and in an earlier test by 38 in VN."}, "notes": ["The spectrum is that of independent particles, without local fields or spin–orbit coupling. The free electrons' damping isn't calculated, but taken as 0.1 eV. The transitions between bands are smeared by 0.1 eV, and their lifetimes, which would smooth peaks and dips, are left out.", "A reflectance is a flat surface's at normal incidence, and the colour is that of its mirror reflection in daylight. They and ε are means over polarisations. The film is free-standing and has that mean ε, and the sunlight is AM1.5G. The sphere is far smaller than the wavelength, and a value for a range is a mean over photon energy.", "The lowest plasmon is taken as the first energy at which ε₁ rises through zero with an ε₂ under 2, or under 5 if that zero is sharp. The strongest peak of energy loss can lie far higher. Over 8 eV ε₁ often grazes zero, so the plasmon can be many eV wide, and another zero could have counted. Its energy hasn't been tested against measurement."], "values": {"unscreened_plasma_energy_of_free_electrons_eV": 5.94, "least_unscreened_plasma_energy_over_polarisations_eV": 5.81, "polarisation_of_plasmon_and_onset": "none, as they are those of the mean ε", "lowest_plasmon_eV": 10.88, "interband_onset_eV": null, "reflectance_percent": {"450 nm": 86, "550 nm": 85, "633 nm": 84, "650 nm": 84}, "permittivity_at_633_nm": {"ε1": -32, "ε2": 20}, "interband_ε2": {"0.5 eV": 160, "0.75 eV": 106, "1 eV": 77, "1.25 eV": 52, "1.5 eV": 31, "2 eV": 18, "3 eV": 4.8, "5 eV": 0.8}, "plasmonic_quality_−ε1/ε2_at_633_nm": 1.6, "colour_CIELAB": {"L*": 94, "a*": 0, "b*": -1, "C*": 1}, "sunlight_absorbed_by_an_opaque_piece_percent": 15, "daylight_through_a_10_nm_film_percent": 16, "width_of_hyperbolic_range_eV": 0.0, "absorption_of_a_small_sphere_in_water_um2_per_um3": {"400 to 700 nm": 5.8, "700 to 1350 nm": 1.7}, "mean_interband_ε2_from_800_to_2500_nm": 78}, "structure": {"cell": {"a": 6.295, "c": 5.083}, "sites": [["Mg", "3j", 0.5003, 0.4997, 0], ["Mg", "3k", 0.8348, 0.1652, 0.5], ["Cd", "1a", 0, 0, 0], ["In", "1d", "1/3", "2/3", 0.5]], "relaxed_in": "r²SCAN", "starting_structure": "a calculated one from the Materials Project"}, "ground_state": {"method": "r²SCAN", "program": "dft", "energy_above_hull_meV_per_atom": 0, "magnetic_order": "none"}, "notes_on_the_results": {"notes": ["The free electrons' plasma energy is 5.94 eV (6.0 across c and 5.8 along c). With the transitions between bands, the lowest plasmon lies at 10.88 eV, where the mean ε₁ rises through zero and ε₂, with the free electrons' part, is 0.18.", "The mean ε₂ of the transitions between bands is already over 1 at 0.3 eV, the lowest energy that is looked at, so no onset is given. But it falls under 1 higher up. Counting only energies below 5 eV, it stays there longest from 4.64 eV, and that stretch lasts up to 20 eV, as far as is looked. A clear window, in which it stays under 1 just above the plasmon, is looked for only where the plasmon lies under 5 eV.", "At 633 nm, depending on the polarisation, it reflects 83% across c and 86% along c, a contrast of 2 points by the unrounded values.", "The absorption of a small sphere of it in water has no strong, clear peak between 0.5 and 5 eV, but rises to 205 μm² per μm³ by 5 eV. The sphere's plasmon needs ε₁ near −3.5 and a small ε₂."]}, "run_times": {"this_property": ["r²SCAN single point with independent-particle optics (8 atoms, 441 k-points, 100 bands, k·p interpolation between the k-points): 75 s on 4 vCPUs (Intel Xeon)."]}}